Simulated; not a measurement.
{"formula": "Pb4Zr2Ta2O13", "space_group": "P1", "property": "relaxed structure and formation energy", "method": {"name": "r²SCAN", "program": "dft", "known_error": "On oxides and halides in our tests, it missed measured formation enthalpies by 0.07 eV per atom and volumes by 1% on average."}, "notes": ["A learned potential took the relaxation's first steps, and DFT finished it. No distortion of lower symmetry was looked for, except any that an order of spins or orbitals brings, so the crystal may be unstable against one.", "The values with spin–orbit coupling rest on a further run, with no atom moved. All the others leave it out. In our tests on four compounds of Pb, formation energies lay 0.12 eV per atom below measured enthalpies on average without the coupling, and 0.03 below with it.", "The hull is built from a list of measured and predicted phases of these elements, in the same method. Most of those were relaxed by a learned potential and then loosely by DFT, which in a few left the potential's cell as it was.", "In our tests the cohesive energies of 22 transition metals missed by 0.4 eV per atom on average, and a compound carries its elements' errors in proportion.", "Without spin–orbit coupling, which lowers free atoms of Tl, Pb, Bi and Po, the cohesive energy is too high.", "A label such as Pb1 counts that element's sites, in the structure's order.", "The formation energy is relative to fcc Pb, ω-Zr (lower in r²SCAN than its usual form), bcc Ta and O₂ molecules.", "The gap in r²SCAN is typically 20 to 30% too narrow, by our tests.", "With spin–orbit coupling a gap in r²SCAN is usually too narrow, so it needn't be nearer the real one than the gap without."], "caution": "Some of these results are doubtful; see the notes after them.", "values": {"formation_energy_eV_per_atom": -2.639, "energy_above_hull_meV_per_atom": 0, "cohesive_energy_eV_per_atom": 6.23, "band_gap_eV": 2.26, "gap_is_direct": false, "least_direct_gap_eV": 2.63, "density_g_per_cm3": 8.43, "volume_Å3_per_atom": 14.84, "magnetic_order": "none", "formation_energy_with_spin_orbit_eV_per_atom": -2.58, "band_gap_with_spin_orbit_eV": 2.14, "least_direct_gap_with_spin_orbit_eV": 2.5, "dimensions_of_bonding": 3, "is_polar": true, "nearest_neighbours_Å": {"Ta–O": 1.92, "Zr–O": 2.06, "Pb–O": 2.3}, "neighbours": {"Pb1 and Pb4": "7 O (3 at 2.30 to 2.42 and 4 at 2.80 to 3.03 Å)", "Pb2": "7 O at 2.36 to 3.00 Å", "Pb3": "6 O at 2.32 to 2.92 Å [1 more O at 3.05 Å]", "Zr1 and Zr2": "6 O at 2.06 to 2.12 Å [ZrO₆ octahedron, angles 83 to 95°]", "Ta1 and Ta2": "6 O at 1.92 to 2.09 Å [TaO₆ octahedron, angles 84 to 96°]", "O1 and O11": "1 Ta at 1.94 Å, 1 Zr at 2.10 Å (Ta–O–Zr 139°) and 1 Pb at 2.59 to 2.61 Å", "O2, O5, O7, O8, O9 and O13": "1 Ta at 1.95 to 2.04 Å, 1 Zr at 2.09 to 2.12 Å (Ta–O–Zr 135 to 139°) and 2 Pb (1 at 2.38 to 2.62 and 1 at 2.92 to 3.00 Å)", "O3 and O10": "2 Ta at 1.92 to 2.09 Å (143 to 144° apart) and 2 Pb at 2.80 to 2.84 Å", "O4": "4 Pb at 2.30 to 2.36 Å", "O6": "2 Zr at 2.09 and 2.10 Å (131° apart) and 2 Pb at 2.32 and 2.94 Å", "O12": "2 Zr at 2.06 Å (135° apart) and 1 Pb at 2.36 Å"}, "shortest_distances_of_other_pairs_Å": {"Pb–Zr": 3.54, "Pb–Ta": 3.71, "Pb–Pb": 3.78, "Zr–Ta": 3.79, "Ta–Ta": 3.79, "Zr–Zr": 3.8}, "lowest_mixture_of_other_formulas": [{"formula": "Pb14Ta10O39", "space_group": "Amm2", "share_of_atoms": 0.6, "formation_energy_eV_per_atom": -2.374, "structure_is_by_analogy": true}, {"formula": "ZrO2", "space_group": "P2_1/c", "share_of_atoms": 0.286, "formation_energy_eV_per_atom": -3.742, "structure_is_from": "the Materials Project"}, {"formula": "PbO", "space_group": "P4/nmm", "share_of_atoms": 0.114, "formation_energy_eV_per_atom": -1.248, "structure_is_from": "the Materials Project"}], "energy_above_that_mixture_meV_per_atom": -2}, "structure": {"cell": {"a": 7.605, "b": 7.61, "c": 7.609, "alpha": 90.02, "beta": 119.96, "gamma": 119.99}, "sites": [["Pb", "1a", 0, 0, 0], ["Pb", "1a", -0.0403, 0.48, 0.0283], ["Pb", "1a", 0.4498, 0.5188, -0.0183], ["Pb", "1a", 0.502, 0.5006, 0.5016], ["Zr", "1a", -0.0349, 0.4975, 0.5009], ["Zr", "1a", 0.4647, 0.9978, 0.0011], ["Ta", "1a", -0.0302, 1.0023, 0.4966], ["Ta", "1a", 0.4717, 0.9953, 0.5045], ["O", "1a", 0.0964, 0.3035, 0.5743], ["O", "1a", 0.1915, 0.0538, 0.8155], ["O", "1a", 0.2107, 0.0564, 0.4413], ["O", "1a", 0.2268, 0.3699, 0.1323], ["O", "1a", 0.218, 0.6873, 0.424], ["O", "1a", 0.2295, 0.6672, 0.8309], ["O", "1a", 0.3264, 0.9451, 0.1889], ["O", "1a", 0.6009, 0.0706, 0.8088], ["O", "1a", 0.6888, 0.3074, 0.5497], ["O", "1a", 0.7112, 0.9386, 0.5596], ["O", "1a", 0.7164, 0.9237, 0.195], ["O", "1a", 0.7357, 0.32, 0.1783], ["O", "1a", 0.8217, 0.6832, 0.4454]], "relaxed_in": "r²SCAN", "before_relaxation": {"source": "a guess, made by putting other elements into another crystal's structure, and relaxing or resizing it with learned potentials", "space_group": "P1", "cell": {"a": 7.566, "b": 7.604, "c": 7.609, "alpha": 90.42, "beta": 119.76, "gamma": 119.68}, "sites": [["Pb", "1a", 0, 0, 0], ["Pb", "1a", 0.0203, 0.5086, 0.0717], ["Pb", "1a", 0.4834, 0.5065, 0.0039], ["Pb", "1a", 0.5342, 0.4905, 0.5262], ["Zr", "1a", 0.0062, 0.4912, 0.5316], ["Zr", "1a", 0.5076, 0.9962, 0.0341], ["Ta", "1a", 0.0085, 0.9936, 0.5297], ["Ta", "1a", 0.5106, 0.9919, 0.5338], ["O", "1a", 0.1394, 0.298, 0.6085], ["O", "1a", 0.2379, 0.0544, 0.853], ["O", "1a", 0.26, 0.0486, 0.4864], ["O", "1a", 0.26, 0.3708, 0.1551], ["O", "1a", 0.2605, 0.6773, 0.4552], ["O", "1a", 0.2705, 0.6634, 0.8616], ["O", "1a", 0.373, 0.924, 0.2254], ["O", "1a", 0.6493, 0.0538, 0.8446], ["O", "1a", 0.7273, 0.298, 0.5787], ["O", "1a", 0.7611, 0.9335, 0.604], ["O", "1a", 0.7662, 0.9244, 0.231], ["O", "1a", 0.7752, 0.3177, 0.2087], ["O", "1a", 0.8633, 0.6777, 0.4805]]}}, "notes_on_the_results": {"notes": ["The crystal's relaxation moved far from the starting structure.", "The crystal's structure is within 0.1 Å of space group Cm.", "No moments survive from a start with parallel spins.", "The band gap is indirect, from the zone-boundary point k = (0, 0.5, 0) to Γ. The least direct gap lies at Γ. Here k is in the reciprocal axes of the conventional cell."]}, "run_times": {"relaxation_and_ground_state": ["The learned potential PET-MAD, first guess at the structure, which DFT may not use (21 atoms): 18 s on 4 vCPUs (AMD EPYC).", "r²SCAN single point (21 atoms, 3×3×3 k-mesh, spin-polarised): 34 s on 16 vCPUs (AMD EPYC).", "r²SCAN single point (21 atoms, 3×3×3 k-mesh): 19 s on 4 vCPUs (AMD EPYC).", "r²SCAN relaxation, 3 runs (21 atoms): from 98 s (3×3×3 k-mesh, 11 steps) to 2.0 min (5×5×5 k-mesh, 2 steps) on 16 vCPUs, summing to 5.3 min.", "r²SCAN single point with band energies, 2 runs (21 atoms, 3×3×3 k-mesh): 14 s (bands at 21 k-points) and 27 s (bands at 113 k-points) on 16 vCPUs (Intel Xeon).", "r²SCAN+SOC single point with band energies, 2 runs (21 atoms, 3×3×3 k-mesh): 59 s (bands at 11 k-points) and 28 min (with a search for the band edges) on 16 vCPUs.", "Together these used 9.5 vCPU-hours."]}}